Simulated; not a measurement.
{"formula": "Zn2SnSiP4", "space_group": "I-4", "property": "point defect", "of": {"defect": "P vacancy"}, "method": {"name": "HSE06 supercell at one k-point, with the atoms held where r²SCAN left them after a search in PBEsol, and corrected for its size", "program": "VASP 6.6.1, with our DFT code for the band gap and the permittivities, and pydefect 0.10.1 for the correction", "known_error": "Seven anion vacancies' levels were 0.5 eV from measured ones on average."}, "notes": ["Charges from +3 to −1 were calculated, in a supercell of 48 atoms whose images lie 10.3 Å apart. There, at one mean-value k-point, away from Γ, VASP relaxed twelve defect structures with PBEsol, and then, with r²SCAN, the best at each charge that the defect held. A relaxation stops, often at its first step in the second functional, once it is predicted to gain under 4 meV more in the first or 8 meV in the second, and that gain is counted. One that runs out of steps may have up to 50 meV left. The size correction (after Kumagai and Oba) uses a static permittivity of 12.1.", "The remaining notes are on the crystal's structure and ground state.", "The gap in r²SCAN is typically 20 to 30% too narrow, by our tests."], "structure": {"cell": {"a": 5.512, "c": 10.9}, "sites": [["Zn", "2a", 0, 0, 0], ["Zn", "2c", 0, 0.5, 0.25], ["Sn", "2b", 0, 0, 0.5], ["Si", "2d", 0, 0.5, 0.75], ["P", "8g", 0.2284, 0.2482, 0.8667]], "relaxed_in": "r²SCAN", "starting_structure": "a calculated one from the Open Quantum Materials Database"}, "values": {"host_band_gap_eV": 1.95, "stable_charges": [1, 0, -1], "transition_levels": [{"charges": "+1/0", "above_valence_band_eV": 0.85, "below_conduction_band_eV": 1.1}, {"charges": "0/-1", "above_valence_band_eV": 1.32, "below_conduction_band_eV": 0.63}]}, "ground_state": {"method": "r²SCAN", "program": "our DFT code", "energy_above_hull_meV_per_atom": 9, "magnetic_order": "none"}, "notes_on_the_results": {"notes": ["VASP then ran HSE06 on three of the defect's structures and on the perfect cell, with the atoms held. Those are the states that were stable in r²SCAN or might become so, and the hybrid hasn't tested any other charge. The valence-band top is the perfect cell's highest level, moved by r²SCAN's step from its k-point to the true top, and the gap of 1.9 eV is HSE06's by our DFT code. These values leave out spin–orbit coupling, which narrows the ground state's gap by 0.02 eV.", "As the Fermi level rises through the gap, the defect's charge goes from +1 to 0, then −1. (+1/0) lies 0.85 eV above the valence-band top and 1.10 eV below the conduction-band bottom. (0/−1) lies 1.32 eV above the valence-band top and 0.63 eV below the conduction-band bottom.", "Counting from the valence-band top, the study from r²SCAN's energies, in the same gap, has (+1/0) at 0.86 eV; (0/−1) at 1.36 eV.", "At a charge of +1, its nearest Si (at first 2.26 Å away) moves about 0.15 Å outwards, its 2 nearest Zn (at first 2.36 to 2.39 Å away) move about 0.35 Å outwards, and its nearest Sn (at first 2.51 Å away) moves about 0.5 Å inwards. At a charge of 0, with one unpaired electron and 35% of the atoms' spin on one Si, its nearest Si (at first 2.26 Å away) moves by under 0.05 Å on average, its 2 nearest Zn (at first 2.36 to 2.39 Å away) move about 0.35 Å outwards, and its nearest Sn (at first 2.51 Å away) moves about 0.5 Å inwards. At a charge of −1, its nearest Si (at first 2.26 Å away) moves about 0.2 Å inwards, its 2 nearest Zn (at first 2.36 to 2.39 Å away) move by 0.1 to 0.3 Å outwards, and its nearest Sn (at first 2.51 Å away) moves about 0.5 Å inwards."]}, "run_times": {"this_property": ["Our DFT code, r²SCAN single point (8 atoms, 4×4×4 k-mesh): 6 s on 4 vCPUs (Intel Xeon 6975P-C).", "Our DFT code, HSE06 single point with band energies (8 atoms, 5×5×5 k-mesh, bands at 6 k-points): 51 s on 16 vCPUs (AMD EPYC).", "Our DFT code, r²SCAN single point with band energies (8 atoms, 128 k-points, bands at 4 k-points): 5 s on 4 vCPUs (Intel Xeon 6975P-C).", "Our DFT code, r²SCAN DFPT Γ-point phonons, permittivity and Born charges with their ground state (8 atoms, 5×5×5 k-mesh, further k-points of its own for the field's response): 18 s on 16 vCPUs (AMD EPYC).", "pydefect, finite-size charge corrections, 13 runs: 2 to 3 s each on 4 vCPUs, summing to 30 s.", "Its runs, timed or not, include those on the perfect crystal, and the semilocal search for the defect's structures."]}}